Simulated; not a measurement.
{"formula": "GaV4Te4Se4", "space_group": "F-43m", "property": "band gap", "method": {"name": "HSE06, without phonons or spin–orbit coupling", "program": "dft", "known_error": "In our tests on 44 magnetic insulators of 3d metals, HSE06 missed the measured gap, mostly an edge of absorption, by 0.7 eV on average, and was usually too wide."}, "notes": ["The least direct gap is taken within one spin.", "HSE06's band edges were sought on its k-mesh, at points where the ground state's bands lie at or near their edges, and where its own levels pointed to a narrower gap. So a place that symmetry doesn't fix is usually taken from those bands, and is only rough.", "HSE06 can open a false gap in a magnetic chalcogenide, pnictide or intermetallic compound of V, Cr, Fe, Co or Ni that is really a metal, or make a real gap far too wide: in one of our tests three times the measured one.", "HSE06 with spin–orbit coupling isn't set up here for magnets.", "Spin–orbit coupling, which is left out, may change this gap.", "Coordinates of k are in the reciprocal axes of the conventional cell.", "The remaining notes are on the crystal's structure and ground state.", "r²SCAN can choose the wrong magnetic order, or give one to a crystal that really has none."], "structure": {"cell": {"a": 10.748}, "sites": [["Ga", "4a", 0, 0, 0], ["V", "16e", 0.4014, 0.4014, 0.4014], ["Te", "16e", 0.1373, 0.1373, 0.1373], ["Se", "16e", 0.6257, 0.6257, 0.6257]], "relaxed_in": "r²SCAN", "starting_structure": "a calculated one, made by putting other elements into a structure from the Materials Project or the Crystallography Open Database and relaxing it with the learned potential PET-OMat"}, "values": {"band_gap_eV": 0.68, "gap_type": "between opposite spins", "valence_top_at": "W", "conduction_bottom_at": "near k = (0.67, 0.67, 0)", "least_direct_gap_eV": 1.21, "least_direct_gap_at": "W", "band_gap_with_spin_orbit_eV": null}, "ground_state": {"method": "r²SCAN", "program": "dft", "energy_above_hull_meV_per_atom": 36, "band_gap_eV": 0.3, "band_gap_with_spin_orbit_eV": 0.3, "magnetic_order": "ferromagnetic"}, "notes_on_the_results": {"notes": ["The valence top is in the minority spin, and the conduction bottom in the other.", "At their nearest, the two edges' k-points lie 0.22 Å⁻¹ apart."]}, "run_times": {"this_property": ["HSE06 single point with band energies (13 atoms, 3×3×3 k-mesh, bands at 4 k-points, spin-polarised): 77 s on 16 vCPUs (Intel Xeon 6975P-C).", "PBEsol+U single point, 2 runs (13 atoms, 2×2×2 k-mesh, spin-polarised): 7 to 9 s each on 4 vCPUs.", "PBEsol+U search for the lowest filling of the orbitals (13 atoms, 2×2×2 k-mesh, spin-polarised, light settings): 5.9 min on 4 vCPUs (Intel Xeon Platinum 8488C).", "PBEsol+U single point, 3 runs (13 atoms, 2×2×2 k-mesh, spin-polarised): 7 to 11 s each on 4 vCPUs, summing to 28 s.", "HSE06 single point (13 atoms, 3×3×3 k-mesh, spin-polarised): 72 s on 16 vCPUs (AMD EPYC).", "Together these used 66 vCPU-minutes."]}}